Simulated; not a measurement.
{"formula": "C26H24Cd2N6O14", "space_group": "P-1", "property": "orbital make-up of the electronic states", "method": {"name": "r²SCAN+rVV10, with Löwdin's projections of the states", "program": "our DFT code", "known_error": "In our tests on 61 crystals, our DFT code and VASP agreed within 0.05 eV on a centre and 1 point on a share nine times in ten, but another choice of orbitals often changes a share by 10 to 60% of itself, and typically moves a centre by 0.1 eV, or by 0.3 for an early metal's d and 0.7 for a metal's p."}, "notes": ["Our DFT code projects the states on free atoms' orbitals, made orthogonal by Löwdin's method, and our own script averages over energy, so counts and shares are approximate.", "A shell's centre is the mean energy of the middle 80% of its filled states, over all its element's atoms, and its marks are the means around their 10% and 90% points. Its count includes its share of the bonds, so a formally empty shell has one too.", "What a shell has below the lowest energy that is counted, as in the 2s bands of N, O and F, is left out, so its count can be short.", "In our tests against measurement (in arXiv:1505.05245 and arXiv:2007.11150), r²SCAN put the d states of Zn and Cd 1.6 to 3.2 eV too high.", "Energies are from the valence-band top, and states are counted down to −12 eV, or −17 for Cd 4d. A shell may have gaps between its marks, so its centre is a mean and needn't be a level. Weight in a distant band can pull a mark far out, and the centre too.", "The shares of the highest filled and the lowest empty state are means over any states that are degenerate with them. Those within 0.3 eV can differ, since a flatter band nearby can outweigh that state.", "The rest of the states lies in shells that aren't named, such as most elements' outer s, or in no orbital, as between the atoms. Most metals' empty p shells aren't projected on, so their neighbours' counts and shares take in part of that weight.", "The remaining notes are on the crystal's structure and ground state.", "The gap in r²SCAN+rVV10 is typically 20 to 30% too narrow, by our tests."], "values": {"filled_shells": {"N 2p": {"electrons_per_atom": 2.9, "centre_eV": -5.44, "lower_mark_eV": -9.6, "upper_mark_eV": -1.3}, "H 1s": {"electrons_per_atom": 0.6, "centre_eV": -5.79, "lower_mark_eV": -9.5, "upper_mark_eV": -2.8}, "Cd 4d": {"electrons_per_atom": 10.0, "centre_eV": -6.3, "lower_mark_eV": -7.1, "upper_mark_eV": -4.6}, "C 2p": {"electrons_per_atom": 2.6, "centre_eV": -4.97, "lower_mark_eV": -9.4, "upper_mark_eV": -1.1}, "O 2p": {"electrons_per_atom": 4.7, "centre_eV": -3.39, "lower_mark_eV": -7.7, "upper_mark_eV": -0.9}}, "shares_within_0.3_eV_of_the_valence_band_top_percent": {"C 2p": 92, "N 2p": 6, "O 2p": 1, "the rest": 1}, "shares_within_0.3_eV_of_the_conduction_band_bottom_percent": {"O 2p": 42, "C 2p": 31, "N 2p": 25, "the rest": 3}, "shares_of_the_highest_filled_state_percent": {"C 2p": 90, "N 2p": 7, "H 1s": 1, "O 2p": 1, "the rest": 1}, "shares_of_the_lowest_empty_state_percent": {"O 2p": 42, "C 2p": 30, "N 2p": 24, "the rest": 3}}, "structure": {"cell": {"a": 8.387, "b": 9.712, "c": 10.423, "alpha": 94.1, "beta": 103.42, "gamma": 112.46}, "sites": [["N", "2i", 0.0488, 0.0719, 0.2498], ["N", "2i", 0.1863, 0.017, 0.9267], ["N", "2i", 0.1725, 0.4759, 0.8483], ["H", "2i", 0.1011, 0.8385, 0.0383], ["H", "2i", 0.1716, 0.1401, 0.7656], ["H", "2i", 0.1811, 0.6869, 0.2454], ["H", "2i", 0.1954, 0.2764, 0.1856], ["H", "2i", 0.2565, 0.7049, 0.715], ["H", "2i", 0.2761, 0.4236, 0.5431], ["H", "2i", 0.354, 0.1071, 0.119], ["H", "2i", 0.3823, 0.2334, 1.0035], ["H", "2i", 0.3628, 0.8367, 0.9422], ["H", "2i", 0.421, 0.911, 0.3437], ["H", "2i", 0.4815, 0.9064, 0.1124], ["H", "2i", 0.4685, 0.9208, 0.6411], ["Cd", "2i", 0.2341, 0.0799, 0.4442], ["C", "2i", 0.0046, 0.3402, 0.4169], ["C", "2i", 0.0472, 0.5068, 0.7432], ["C", "2i", 0.0594, 0.7985, 0.5227], ["C", "2i", 0.0711, 0.8811, 0.9473], ["C", "2i", 0.0749, 0.1733, 0.163], ["C", "2i", 0.1103, 0.0413, 0.8073], ["C", "2i", 0.1145, 0.6317, 0.6837], ["C", "2i", 0.1335, 0.5914, 0.2949], ["C", "2i", 0.1847, 0.4414, 0.4608], ["C", "2i", 0.2496, 0.5671, 0.4007], ["C", "2i", 0.3611, 0.118, 0.0168], ["C", "2i", 0.4406, 0.6797, 0.4556], ["C", "2i", 0.4889, 0.9204, 0.0103], ["O", "2i", 0.0555, 0.1659, 0.5516], ["O", "2i", 0.1096, 0.3723, 0.9076], ["O", "2i", 0.2267, 0.8772, 0.5492], ["O", "2i", 0.3332, 0.5542, 0.8707], ["O", "2i", 0.4073, 0.0048, 0.3269], ["O", "2i", 0.4704, 0.3233, 0.4313], ["O", "2i", 0.5041, 0.7788, 0.3855]], "relaxed_in": "r²SCAN+rVV10", "starting_structure": "a measured one from the Crystallography Open Database"}, "ground_state": {"method": "r²SCAN+rVV10", "program": "our DFT code", "energy_above_hull_meV_per_atom": 271, "magnetic_order": "none"}, "notes_on_the_results": {"notes": ["The remaining notes are on the crystal's structure and ground state.", "Its volume ends 5% smaller than in the measured structure from which it began. The calculation leaves out thermal and zero-point expansion."]}, "run_times": {"this_property": ["Our DFT code, r²SCAN+rVV10 single point with density of states (72 atoms, 36 k-points, 336-point k-mesh for the density of states): 6.7 min on 16 vCPUs (AMD EPYC)."]}}